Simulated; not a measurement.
{"formula": "Ba2BiTaO6", "space_group": "C2/m", "property": "point defect", "of": {"defect": "Ti on Ta's site"}, "method": {"name": "HSE06 supercell at one k-point, with the atoms held where r²SCAN left them after a search in PBEsol, and corrected for its size", "program": "VASP 6.6.1, with our DFT code for the band gap and the permittivities, and pydefect 0.10.1 for the correction", "known_error": "Only two deep acceptors' levels were checked, which were 0.06 and 0.13 eV deeper than measured."}, "notes": ["Charges from +1 to −2 were calculated, in a supercell of 60 atoms whose images lie 10.5 Å apart. There, at one mean-value k-point, away from Γ, VASP relaxed eleven defect structures with PBEsol, and then, with r²SCAN, the best at each charge that the defect held. A relaxation stops, often at its first step in the second functional, once it is predicted to gain under 4 meV more in the first or 8 meV in the second, and that gain is counted. One that runs out of steps may have up to 50 meV left. The size correction (after Kumagai and Oba) uses a static permittivity of 86 to 122 by axis.", "Where Ti has a partly filled d or f shell, its levels are less sure, since its structures and spins come from semilocal functionals, and a hybrid too can misplace such a shell.", "This Ti has no valence electron left to give once the defect's charge is −1, so at +1 the further holes are on the host's atoms. Only the nearest neighbours are listed, so longer bonds may be left out.", "The remaining notes are on the crystal's structure and ground state.", "With spin–orbit coupling a gap in r²SCAN is usually too narrow, so it needn't be nearer the real one than the gap without."], "caution": "Some of these results are doubtful; see the notes after them.", "structure": {"cell": {"a": 10.462, "b": 6.046, "c": 6.11, "beta": 125.29}, "sites": [["Ba", "4i", 0.2488, 0, 0.7442], ["Bi", "2a", 0, 0, 0], ["Ta", "2d", 0, 0.5, 0.5], ["O", "4i", 0.2712, 0, 0.2073], ["O", "8j", 0.0347, 0.2678, 0.3073]], "relaxed_in": "r²SCAN", "starting_structure": "a calculated one from the Materials Project"}, "values": {"host_band_gap_eV": 3.53, "stable_charges": null, "transition_levels": [{"charges": "+1/-1", "above_valence_band_eV": null, "below_conduction_band_eV": null}, {"charges": "-1/-2", "above_valence_band_eV": 2.83, "below_conduction_band_eV": 0.71}]}, "ground_state": {"method": "r²SCAN", "program": "our DFT code", "energy_above_hull_meV_per_atom": 10, "magnetic_order": "none"}, "notes_on_the_results": {"notes": ["The perfect crystal gains by a distortion that a defect or a carrier set off in another calculation, so it is probably unstable at 0 K, and these numbers are for the undistorted form.", "VASP then ran HSE06 on three of the defect's structures and on the perfect cell, with the atoms held. Those are the states that were stable in r²SCAN or might become so, with any other spin that lay lowest in PBEsol but that neither of the two could hold, and the hybrid hasn't tested any other charge. The valence-band top is the perfect cell's highest level, moved by r²SCAN's step from its k-point to the true top, and the gap of 3.5 eV is HSE06's by our DFT code. These values leave out spin–orbit coupling, which narrows the ground state's gap by 0.59 eV.", "As the Fermi level rises through the gap, the defect's charge seems to go from +1 to −1, then −2. (+1/−1) isn't settled: at a charge of 0, the search for a trapped hole found only one that has at most a quarter of its orbital on any one atom, and whose depth this method can't give. Such a carrier can still be a small polaron that one atom shares with its neighbours. By r²SCAN or r²SCAN+rVV10, with the self-interaction taken out, most that we examined had over two thirds of their orbital on seven atoms. Whatever that state's energy, the charges +1 and −1 cross 0.64 eV above the valence-band top and 2.89 eV below the conduction-band bottom, so the acceptor level is at least that deep. The charge of +1 may not be stable at all, since the state at a charge of 0 may lie lower. (−1/−2) lies 2.83 eV above the valence-band top and 0.71 eV below the conduction-band bottom.", "Counting from the valence-band top, the study from r²SCAN's energies, in the same gap, has (+1/−1) unsettled at 0.69 eV; (−1/−2) at 3.20 eV. Not all of that study's levels are settled.", "At a charge of −1, it has 6 O at 1.99 Å, where Ta had 6 O at 2.00 Å. At a charge of −2, with one unpaired electron and 94% of the atoms' spin on one Ti, it has 6 O at 2.04 to 2.09 Å, where Ta had 6 O at 2.00 Å. At a charge of +1, it has 5 O at 1.86 to 2.00 Å, where Ta had 6 O at 2.00 Å (of which 1 O is now 2.37 Å away).", "In the study in r²SCAN, the last electron at a charge of −2 is bound hardly more deeply, if at all, than one that traps itself in the perfect crystal, which gains 0.35 eV with its self-interaction avoided. So it may belong or pass to the host, and that charge may not be stable. In such a compound of Bi and Ta, HSE06's gap may be too wide as well as too narrow, and the levels' depths err with it.", "The remaining notes are on the crystal's structure and ground state.", "Without spin–orbit coupling, a wide gap in r²SCAN of an oxide of Bi is typically within about 10% of the measured edge of absorption."]}, "run_times": {"this_property": ["Our DFT code, r²SCAN single point (10 atoms, 4×4×4 k-mesh): 7 s on 4 vCPUs (AMD EPYC).", "Our DFT code, HSE06 single point with band energies (10 atoms, 4×4×4 k-mesh, bands at 1 k-point): 62 s on 16 vCPUs (AMD EPYC).", "Our DFT code, r²SCAN single point with band energies (10 atoms, 5×5×5 k-mesh, bands at 4 k-points): 13 s on 4 vCPUs (AMD EPYC).", "Our DFT code, r²SCAN DFPT Γ-point phonons, permittivity and Born charges with their ground state (10 atoms, 105 k-points, further k-points of its own for the field's response): 30 s on 16 vCPUs (AMD EPYC).", "Our DFT code, r²SCAN DFPT Γ-point phonons with their ground state (10 atoms, 7×7×7 k-mesh): 33 s on 16 vCPUs (AMD EPYC).", "pydefect, finite-size charge corrections, 18 runs: 2 s each on 4 vCPUs, summing to 36 s.", "Its runs, timed or not, include those on the perfect crystal, and the semilocal search for the defect's structures."]}}